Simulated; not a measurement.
{"formula": "AgCuIn2S4", "space_group": "I-42m", "property": "point defect", "of": {"defect": "Mn on Cu's site"}, "method": {"name": "HSE06 supercell at one k-point, with the atoms held where r²SCAN left them after a search in PBEsol, and corrected for its size", "program": "VASP 6.6.1, with our DFT code for the band gap and the permittivities, and pydefect 0.10.1 for the correction", "known_error": "Twelve levels of V to Ni in five semiconductors, none an oxide or halide, lay 0.2 eV too near the valence band on average and up to 0.75."}, "notes": ["Charges from +4 to −2 were calculated, in a supercell of 48 atoms whose images lie 10.6 Å apart. There, at one mean-value k-point, away from Γ, VASP relaxed 37 defect structures with PBEsol, and then, with r²SCAN, the best at each charge that the defect held. A relaxation stops, often at its first step in the second functional, once it is predicted to gain under 4 meV more in the first or 8 meV in the second, and that gain is counted. One that runs out of steps may have up to 50 meV left. The size correction (after Kumagai and Oba) uses a static permittivity of 9.9 to 11.2 by axis, from our DFT code's perturbation theory with r²SCAN. That functional gives this crystal a direct gap of only 0.31 eV, so the permittivity is a rough one, from a coarse k-mesh that avoids the points of high symmetry.", "Where Mn has a partly filled d or f shell, its levels are less sure, since its structures and spins come from semilocal functionals, and a hybrid too can misplace such a shell.", "Only the nearest neighbours are listed, so longer bonds may be left out.", "The remaining notes are on the crystal's structure and ground state.", "r²SCAN puts Cu's and Ag's filled d levels too high, so such a compound's gap is typically 0.6 to 1.1 eV too narrow, and can close."], "caution": "Some of these results are doubtful; see the notes after them.", "values": {"host_band_gap_eV": 1.08, "stable_charges": [1, 0], "further_charges_may_be_stable": true, "transition_levels": [{"charges": "+1/0", "above_valence_band_eV": null, "below_conduction_band_eV": null}]}, "structure": {"cell": {"a": 5.681, "c": 11.296}, "sites": [["Ag", "2a", 0, 0, 0], ["Cu", "2b", 0, 0, 0.5], ["In", "4d", 0, 0.5, 0.25], ["S", "8i", 0.2316, 0.2316, 0.3803]], "relaxed_in": "r²SCAN", "starting_structure": "a calculated one from the Alexandria database"}, "ground_state": {"method": "r²SCAN", "program": "our DFT code", "energy_above_hull_meV_per_atom": 6, "magnetic_order": "none"}, "notes_on_the_results": {"notes": ["VASP then ran HSE06 on three of the defect's structures and on the perfect cell, with the atoms held. Those are the states that were stable in r²SCAN or might become so, with any other spin that lay lowest in PBEsol but that neither of the two could hold, and the hybrid hasn't tested any other charge. The valence-band top is the perfect cell's highest level, moved by r²SCAN's step from its k-point to the true top, and the gap of 1.1 eV is HSE06's by our DFT code.", "As the Fermi level rises through the gap, the defect's charge goes from +1 to 0. (+1/0) isn't settled: at a charge of 0, a further electron may well be held like the one before it, but this method can't show by how much. It isn't known whether the defect can turn negative.", "Counting from the valence-band top, the study from r²SCAN's energies, in the same gap, has (+1/0) not settled.", "At a charge of +1, with five unpaired electrons and 97% of the atoms' spin on one Mn, it has 4 S at 2.41 Å, where Cu had 4 S at 2.30 Å.", "In HSE06 some of the charge is in a band at a charge of +2 and 0, so those are left out.", "These further numbers aren't settled. A state at a charge of 0 isn't counted, since some of the charge is in a band. If it is counted, then by HSE06's own states, at +2, +1 and 0, (+1/0) lies 0.71 eV inside the conduction band. The energy of so spread an electron depends on the cell. At its one k-point, the perfect crystal's lowest empty level lies 1.00 eV above the conduction-band bottom, and the electron gains up to 0.12 eV by exchange with itself."]}, "run_times": {"this_property": ["Our DFT code, r²SCAN single point (8 atoms, 75 k-points): 7 s on 4 vCPUs (AMD EPYC).", "Our DFT code, HSE06 single point (8 atoms, 75 k-points): 29 s on 16 vCPUs (AMD EPYC).", "Our DFT code, r²SCAN single point with band energies (8 atoms, 5×5×5 k-mesh, bands at 4 k-points): 8 s on 4 vCPUs (AMD EPYC).", "Our DFT code, r²SCAN DFPT permittivity and Born charges with their ground state (8 atoms, 75 k-points): 9.4 min on 4 vCPUs (AMD EPYC).", "Our DFT code, r²SCAN DFPT Γ-point phonons with their ground state (8 atoms, 75 k-points): 7.6 min on 16 vCPUs (AMD EPYC).", "pydefect, finite-size charge corrections, 43 runs: 2 to 3 s each on 4 vCPUs, summing to 1.7 min.", "Its runs, timed or not, include those on the perfect crystal, and the semilocal search for the defect's structures."]}}